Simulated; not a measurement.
{"formula": "MnCoNiSn", "space_group": "F-43m", "property": "orbital make-up of the electronic states", "method": {"name": "r²SCAN, with Löwdin's projections of the states", "program": "our DFT code", "known_error": "In our tests on 61 crystals, our DFT code and VASP agreed within 0.05 eV on a centre and 1 point on a share nine times in ten, but another choice of orbitals often changes a share by 10 to 60% of itself, and typically moves a centre by 0.1 eV, or by 0.3 for an early metal's d and 0.7 for a metal's p."}, "notes": ["Our DFT code projects the states on free atoms' orbitals, made orthogonal by Löwdin's method, and our own script averages over energy, so counts and shares are approximate.", "A shell's centre is the mean energy of the middle 80% of its filled states, over all its element's atoms, and its marks are the means around their 10% and 90% points. Its count includes its share of the bonds, so a formally empty shell has one too.", "Energies are from the Fermi level, and states are counted down to −12 eV, or −17 for Sn 5s and Sn 5p. A shell may have gaps between its marks, so its centre is a mean and needn't be a level. Weight in a distant band can pull a mark far out, and the centre too.", "Densities of states are of both spins, and are converged to about 5%, except beside narrow peaks and in dips. Those at the Fermi level are averaged over about 0.1 eV, so beside a steep edge they take in its tail.", "The rest of the states lies in shells that aren't named, such as most elements' outer s, or in no orbital, as between the atoms. Most metals' empty p shells aren't projected on, so their neighbours' counts and shares take in part of that weight.", "These states are calculated without spin–orbit coupling, which would split Sn 5p.", "The remaining notes are on the crystal's structure and ground state.", "r²SCAN can give a metal moments that are too large, or that the real one lacks, and can choose the wrong order."], "structure": {"cell": {"a": 6.037}, "sites": [["Mn", "4a", 0, 0, 0], ["Co", "4c", 0.25, 0.25, 0.25], ["Ni", "4d", 0.75, 0.75, 0.75], ["Sn", "4b", 0.5, 0.5, 0.5]], "relaxed_in": "r²SCAN", "starting_structure": "a calculated one from the Alexandria database"}, "values": {"filled_shells": {"Mn 3d": {"electrons_per_atom": 5.6, "centre_eV": -3.09, "lower_mark_eV": -4.9, "upper_mark_eV": -1.5}, "Co 3d": {"electrons_per_atom": 7.9, "centre_eV": -2.57, "lower_mark_eV": -4.4, "upper_mark_eV": -1.3}, "Ni 3d": {"electrons_per_atom": 8.9, "centre_eV": -2.67, "lower_mark_eV": -4.2, "upper_mark_eV": -1.7}, "Sn 5s": {"electrons_per_atom": 1.4, "centre_eV": -9.07, "lower_mark_eV": -10.7, "upper_mark_eV": -4.4}, "Sn 5p": {"electrons_per_atom": 3.4, "centre_eV": -4.48, "lower_mark_eV": -6.7, "upper_mark_eV": -1.4}}, "states_at_the_fermi_level_per_eV_per_atom": 0.22, "mean_states_per_eV_per_atom_in_ranges_from_the_fermi_level": {"−1.5 to 0 eV": 0.5, "−0.3 to 0 eV": 0.17, "0 to 0.3 eV": 0.35, "0 to 1.5 eV": 0.49}, "shares_at_the_fermi_level_percent": {"Ni 3d": 27, "Sn 5p": 23, "Mn 3d": 16, "Co 3d": 13, "Sn 5s": 4, "the rest": 16}, "states_at_the_fermi_level_per_eV_per_atom_of_its_element": {"Mn 3d": 0.14, "Co 3d": 0.12, "Ni 3d": 0.24, "Sn 5s": 0.034, "Sn 5p": 0.21}}, "ground_state": {"method": "r²SCAN", "program": "our DFT code", "energy_above_hull_meV_per_atom": 0, "magnetic_order": "ferromagnetic"}, "notes_on_the_results": {"notes": ["Within 1.5 eV of the Fermi level the density of states, per eV and atom and averaged over about 0.1 eV, is highest (1.32) at −1.40 eV. Within 1.5 eV of the Fermi level it is lowest (0.099) at +1.25 eV.", "The remaining notes are on the crystal's structure and ground state.", "The crystal's relaxation began in space group I-4m2 with 4 atoms in the primitive cell, and ended within 0.03 Å of the higher symmetry of space group F-43m."]}, "run_times": {"this_property": ["Our DFT code, r²SCAN single point with density of states (4 atoms, 12×12×12 k-mesh, 22×22×22 k-mesh for the density of states, spin-polarised): 51 s on 16 vCPUs (Intel Xeon)."]}}